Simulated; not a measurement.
{"formula": "Sr2YZrAs4", "space_group": "P2/m", "property": "relaxed structure and formation energy", "method": {"name": "r²SCAN+rVV10", "program": "dft"}, "notes": ["A learned potential took the relaxation's first steps, and DFT finished it. No distortion of lower symmetry was looked for, except any that an order of spins or orbitals brings, so the crystal may be unstable against one.", "The hull is built from a list of measured and predicted phases of these elements, in the same method. Most of those were relaxed by a learned potential and then loosely by DFT, which in a few left the potential's cell as it was.", "In our tests the cohesive energies of 22 transition metals missed by 0.4 eV per atom on average, and a compound carries its elements' errors in proportion.", "The states at the Fermi level are averaged over about 0.1 eV.", "A label such as Sr1 counts that element's sites, in the structure's order.", "Our list of phases has no other structure of this formula, so none was compared."], "structure": {"cell": {"a": 7.154, "b": 4.114, "c": 7.472, "beta": 108.4}, "sites": [["Sr", "1a", 0, 0, 0], ["Sr", "1e", 0.5, 0.5, 0], ["Y", "1f", 0, 0.5, 0.5], ["Zr", "1g", 0.5, 0, 0.5], ["As", "2m", 0.2519, 0, 0.7196], ["As", "2n", 0.2722, 0.5, 0.285]], "relaxed_in": "r²SCAN+rVV10", "before_relaxation": {"source": "a calculated one from the Alexandria database", "space_group": "P2/m", "cell": {"a": 7.205, "b": 4.137, "c": 7.525, "beta": 108.36}, "sites": [["Sr", "1a", 0, 0, 0], ["Sr", "1e", 0.5, 0.5, 0], ["Y", "1f", 0, 0.5, 0.5], ["Zr", "1g", 0.5, 0, 0.5], ["As", "2m", 0.2519, 0, 0.7192], ["As", "2n", 0.2725, 0.5, 0.2853]]}}, "values": {"formation_energy_eV_per_atom": -1.416, "energy_above_hull_meV_per_atom": 62, "cohesive_energy_eV_per_atom": 4.72, "band_gap_eV": 0.0, "states_at_fermi_level_per_eV_per_atom": 0.35, "unenhanced_sommerfeld_coefficient_mJ_per_K2_per_mol_of_atoms": 0.83, "density_g_per_cm3": 5.21, "volume_Å3_per_atom": 26.08, "magnetic_order": "none", "dimensions_of_bonding": 3, "is_polar": false, "nearest_neighbours_Å": {"Zr–As": 2.77, "Y–As": 2.88, "Sr–As": 3.06}, "neighbours": {"Sr1": "6 As (4 at 3.15 and 2 at 3.17 Å) [SrAs₆ octahedron, angles 81 to 99°]", "Sr2": "6 As (2 at 3.06 and 4 at 3.07 Å) [SrAs₆ octahedron, angles 81 to 99°]", "Y": "6 As (4 at 2.88 and 2 at 2.89 Å) [YAs₆ octahedron, angles 85 to 95°]", "Zr": "6 As (2 at 2.77 and 4 at 2.80 Å) [ZrAs₆ octahedron, angles 85 to 95°]", "As1": "1 Zr at 2.77 Å, 2 Y at 2.88 Å and 3 Sr (2 at 3.07 and 1 at 3.17 Å)", "As2": "2 Zr at 2.80 Å, 1 Y at 2.89 Å and 3 Sr (1 at 3.06 and 2 at 3.15 Å)"}, "lowest_mixture_of_other_formulas": [{"formula": "SrZrAs2", "space_group": "R-3m", "share_of_atoms": 0.5, "formation_energy_eV_per_atom": -1.393, "structure_is_from": "Alexandria"}, {"formula": "SrAs", "space_group": "P-62m", "share_of_atoms": 0.25, "formation_energy_eV_per_atom": -1.297, "structure_is_from": "the Materials Project"}, {"formula": "YAs", "space_group": "Fm-3m", "share_of_atoms": 0.25, "formation_energy_eV_per_atom": -1.831, "structure_is_from": "the Materials Project"}], "energy_above_that_mixture_meV_per_atom": 62}, "notes_on_the_results": {"notes": ["Through its 6 As, Sr1 shares edges with 6 Sr, 4 Y and 2 Zr, and corners with 6 Zr. Through its 6 As, Sr2 shares edges with 6 Sr, 2 Y and 4 Zr, and corners with 6 Y. Through its 6 As, Y shares edges with 6 Sr, 2 Y and 4 Zr, and corners with 6 Sr. Through its 6 As, Zr shares edges with 6 Sr, 4 Y and 2 Zr, and corners with 6 Sr.", "The formation energy is relative to fcc Sr (ferromagnetic in r²SCAN+rVV10, unlike the real metal; the moments lower that metal by about 8 meV per Sr atom), hcp Y (ferromagnetic in r²SCAN+rVV10, unlike the real metal; the moments lower that metal by about 40 meV per Y atom), ω-Zr (lower in r²SCAN+rVV10 than its usual form) and grey As.", "No moments survive from a start with parallel spins."], "on_the_method": {"known_error": "On compounds with a large volume per atom in our tests, it missed measured formation enthalpies by 0.06 eV per atom and volumes by 1.7% on average. Its competing phases and elements may have used any of our builds. Put on one zero, their energies agreed within 0.13 meV per atom in nine of ten, but about one magnetic run in fifty ended in another state."}}, "run_times": {"relaxation_and_ground_state": ["The learned potential PET-MAD, first guess at the structure, which DFT may not use (8 atoms): 11 s on 4 vCPUs (AMD EPYC).", "r²SCAN+rVV10 single point, 2 runs (8 atoms): 12 s (144 k-points, light settings) and 13 s (48 k-points, spin-polarised) on 4 vCPUs (AMD EPYC).", "r²SCAN+rVV10 single point, 2 runs (8 atoms): 8 s (144 k-points, spin-polarised, light settings) and 11 s (420 k-points) on 16 vCPUs (AMD EPYC).", "r²SCAN+rVV10 relaxation (8 atoms, 200 k-points, 4 steps): 10 s on 16 vCPUs (AMD EPYC).", "r²SCAN+rVV10 single point with band energies (8 atoms, 240 k-points, bands at 321 k-points): 17 s on 16 vCPUs (Intel Xeon).", "Together these used 15 vCPU-minutes."]}}